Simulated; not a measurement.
{"formula": "ScHfIr4Si2", "space_group": "Amm2", "property": "optical response and colour of a metal", "method": {"name": "r²SCAN", "program": "dft", "known_error": "In our tests on 21 metals, its reflectance near 633 nm missed the measured one by 4 percentage points in the median, but by 19 to 28 in copper, TiN and AuAl₂, and in an earlier test by 38 in VN."}, "notes": ["The spectrum is that of independent particles, without local fields or spin–orbit coupling. The free electrons' damping isn't calculated, but taken as 0.1 eV. The transitions between bands are smeared by 0.1 eV, and their lifetimes, which would smooth peaks and dips, are left out.", "A reflectance is a flat surface's at normal incidence, and the colour is that of its mirror reflection in daylight. They and ε are means over polarisations. The film is free-standing and has that mean ε, and the sunlight is AM1.5G. The sphere is far smaller than the wavelength, and a value for a range is a mean over photon energy. The dip is the lowest clear local minimum from 390 to 750 nm, and its place is only rough.", "The lowest plasmon is taken as the first energy at which ε₁ rises through zero with an ε₂ under 2, or under 5 if that zero is sharp. The strongest peak of energy loss can lie far higher. Over 8 eV ε₁ often grazes zero, so the plasmon can be many eV wide, and another zero could have counted. Its energy hasn't been tested against measurement."], "structure": {"cell": {"a": 6.907, "b": 3.675, "c": 9.637}, "sites": [["Sc", "2a", 0, 0, 0], ["Hf", "2b", 0.5, 0, 0.1133], ["Ir", "4c", 0.2046, 0, 0.6942], ["Ir", "4c", 0.2975, 0, 0.4177], ["Si", "2a", 0, 0, 0.2828], ["Si", "2b", 0.5, 0, 0.8324]], "relaxed_in": "r²SCAN", "starting_structure": "a calculated one from the Open Quantum Materials Database"}, "values": {"unscreened_plasma_energy_of_free_electrons_eV": 3.44, "least_unscreened_plasma_energy_over_polarisations_eV": 2.6, "polarisation_of_plasmon_and_onset": "along b", "lowest_plasmon_eV": 21.73, "interband_onset_eV": null, "reflectance_percent": {"450 nm": 49, "550 nm": 49, "633 nm": 44, "650 nm": 43}, "permittivity_at_633_nm": {"ε1": 7.6, "ε2": 15}, "dip_in_reflectance": {"wavelength_nm": 660, "reflectance_percent": 43}, "interband_ε2": {"0.5 eV": 71, "0.75 eV": 42, "1 eV": 38, "1.25 eV": 27, "1.5 eV": 18, "2 eV": 15, "3 eV": 15, "5 eV": 8.9}, "colour_CIELAB": {"L*": 75, "a*": -5, "b*": -1, "C*": 5}, "sunlight_absorbed_by_an_opaque_piece_percent": 45, "daylight_through_a_10_nm_film_percent": 23, "width_of_hyperbolic_range_eV": 0.0, "absorption_of_a_small_sphere_in_water_um2_per_um3": {"400 to 700 nm": 13, "700 to 1350 nm": 6.4}, "mean_interband_ε2_from_800_to_2500_nm": 36}, "ground_state": {"method": "r²SCAN", "program": "dft", "energy_above_hull_meV_per_atom": 85, "magnetic_order": "none"}, "notes_on_the_results": {"notes": ["The free electrons' plasma energy is 3.44 eV (3.1 along a, 4.4 along b and 2.6 along c). The plasmon is given for light polarised along b, where the crystal conducts best. That polarisation's ε₁ first rises through zero at 1.58 eV, but with an ε₂ of 15 that is too damped to count as a plasmon. The lowest zero that is sharp, or has little loss, is the plasmon at 21.73 eV.", "Up to 8 eV, the mean ε₂ of the transitions between bands has a local peak of 21 at 2.4 eV. For light polarised along b, the ε₂ of the transitions between bands is already over 1 at 0.3 eV, the lowest energy that is looked at, so no onset is given. A clear window, in which it stays under 1 just above the plasmon, is looked for only where the plasmon lies under 5 eV.", "At 633 nm, depending on the polarisation, it reflects 44% along a, 47% along b and 39% along c, a contrast of 8 points.", "Between 0.5 and 5 eV, a small sphere of it in water absorbs with its most prominent peak at 1.76 eV, where its cross-section for each volume is 11 μm² per μm³ and ε is 2.1 + 12i for the polarisation that absorbs most. By 5 eV that cross-section has risen further, to 50. The sphere's plasmon needs ε₁ near −3.5 and a small ε₂.", "From 3.46 eV to 5.30 eV, ε₁ is negative for one polarisation and positive for another, and that is the widest of several such stretches. But to count as hyperbolic it has to be larger in size than ε₂ in both, and no such range is 0.05 eV wide. Within that stretch it comes nearest at 5.04 eV, where ε is −1.7 + 9.3i along a, 0.46 + 8.9i along b and 1.8 + 8.5i along c."]}, "run_times": {"this_property": ["r²SCAN single point with independent-particle optics (8 atoms, 540 k-points, 270-point k-mesh for the optics, 126 bands, k·p interpolation between the k-points): 83 s on 4 vCPUs (AMD EPYC)."]}}